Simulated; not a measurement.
{"formula": "Cr4Rh5Ir4", "space_group": "I4/m", "property": "relaxed structure and formation energy", "method": {"name": "r²SCAN", "program": "dft", "known_error": "On magnetic metals in our tests, it missed measured formation enthalpies by 0.08 eV per atom and volumes by 2% on average. Its competing phases and elements may have used any of our builds. Put on one zero, their energies agreed within 0.13 meV per atom in nine of ten, but about one magnetic run in fifty ended in another state."}, "notes": ["A learned potential took the relaxation's first steps, and DFT finished it. No distortion of lower symmetry was looked for, except any that an order of spins or orbitals brings, so the crystal may be unstable against one.", "The values with spin–orbit coupling rest on a further run, with no atom moved and the spins started along c. All the others leave it out.", "The hull is built from a list of measured and predicted phases of these elements, in the same method. Most of those were relaxed by a learned potential and then loosely by DFT, which in a few left the potential's cell as it was.", "In our tests the cohesive energies of 22 transition metals missed by 0.4 eV per atom on average, and a compound carries its elements' errors in proportion.", "The states at the Fermi level are averaged over about 0.1 eV.", "A label such as Rh1 counts that element's sites, in the structure's order.", "The formation energy is relative to antiferromagnetic bcc Cr, fcc Rh and fcc Ir.", "Our list of phases has no other structure of this formula, so none was compared.", "r²SCAN puts the magnetic metals Cr, Fe and Co too low in energy beside many of their compounds, so one that has been made can seem unstable, most of all where that element is among its competing phases. In our tests, the formation energies of CoSb, Co₂P, Zr₂Co, HfCo₂, FeGe, FeSi and Cr₃Si lay about 0.1 to 0.2 eV per atom above measured ones, but those of Pt's alloys with Cr or Fe (CrPt₃, FePt, FePt₃ and Fe₃Pt) lay about as far below.", "r²SCAN can give a metal moments that are too large, or that the real one lacks, and can choose the wrong order."], "structure": {"cell": {"a": 9.664, "c": 3.808}, "sites": [["Cr", "8h", 0.1513, 0.2263, 0], ["Rh", "2a", 0, 0, 0], ["Rh", "8h", 0.3083, 0.4597, 0], ["Ir", "8h", 0.0795, 0.616, 0]], "relaxed_in": "r²SCAN", "before_relaxation": {"source": "a calculated one from the Alexandria database", "space_group": "I4/m", "cell": {"a": 9.678, "c": 3.817}, "sites": [["Cr", "8h", 0.1484, 0.2295, 0], ["Rh", "2a", 0, 0, 0], ["Rh", "8h", 0.3077, 0.4574, 0], ["Ir", "8h", 0.0848, 0.6187, 0]]}}, "values": {"formation_energy_eV_per_atom": -0.157, "energy_above_hull_meV_per_atom": 43, "cohesive_energy_eV_per_atom": 5.51, "band_gap_eV": 0.0, "states_at_fermi_level_per_eV_per_atom": 0.86, "unenhanced_sommerfeld_coefficient_mJ_per_K2_per_mol_of_atoms": 2.03, "density_g_per_cm3": 13.93, "volume_Å3_per_atom": 13.68, "magnetic_order": "antiferromagnetic", "kind_of_order_is_decided_in_this_method": true, "net_moment_μB_per_formula_unit": 0.0, "formation_energy_with_spin_orbit_eV_per_atom": -0.162, "band_gap_with_spin_orbit_eV": 0.0, "states_at_fermi_level_with_spin_orbit_per_eV_per_atom": 0.85, "dimensions_of_bonding": 3, "is_polar": false, "nearest_neighbours_Å": {"Cr–Rh": 2.63, "Cr–Ir": 2.66}, "neighbours": {"Cr": "6 Rh at 2.63 to 2.72 Å, 4 Ir (1 at 2.66, 2 at 2.69 and 1 at 2.70 Å) and 2 Cr at 2.73 Å [cuboctahedron]", "Rh1": "4 Cr at 2.63 Å and 8 Rh at 2.69 Å [cuboctahedron]", "Rh2": "5 Cr (2 at 2.65, 2 at 2.68 and 1 at 2.72 Å), 4 Rh (2 at 2.68 and 2 at 2.69 Å) and 3 Ir (1 at 2.68 and 2 at 2.69 Å) [cuboctahedron]", "Ir": "4 Cr (1 at 2.66, 2 at 2.69 and 1 at 2.70 Å), 3 Rh (1 at 2.68 and 2 at 2.69 Å) and 5 Ir (4 at 2.71 and 1 at 2.72 Å) [cuboctahedron]"}, "lowest_mixture_of_other_formulas": [{"formula": "CrRh3", "space_group": "Pm-3m", "share_of_atoms": 0.513, "formation_energy_eV_per_atom": -0.155, "structure_is_from": "the Materials Project"}, {"formula": "CrIr3", "space_group": "Pm-3m", "share_of_atoms": 0.256, "formation_energy_eV_per_atom": -0.249, "structure_is_from": "the Materials Project"}, {"formula": "CrIr", "space_group": "Pmma", "share_of_atoms": 0.231, "formation_energy_eV_per_atom": -0.249, "structure_is_by_analogy": true}], "energy_above_that_mixture_meV_per_atom": 43}, "run_times": {"relaxation_and_ground_state": ["The learned potential PET-OMat, first guess at the structure, which DFT may not use (13 atoms): 7 s on 4 vCPUs (Intel Xeon).", "r²SCAN single point (13 atoms, 48 k-points, spin-polarised): 39 s on 4 vCPUs (Intel Xeon).", "r²SCAN single point (13 atoms, 320 k-points, spin-polarised, light settings): 53 s on 16 vCPUs (Intel Xeon).", "r²SCAN relaxation, 2 runs (spin-polarised): 31 s (26 atoms, 108 k-points, 6 steps) and 41 s (13 atoms, 320 k-points, 7 steps) on 16 vCPUs (Intel Xeon).", "r²SCAN single point (13 atoms, 320 k-points, light settings): 16 s on 4 vCPUs (Intel Xeon).", "r²SCAN single point, 13 runs (spin-polarised): from 14 s (13 atoms, 320 k-points, light settings) to 95 s (26 atoms, 160 k-points, light settings) on 16 vCPUs (Intel Xeon), summing to 8.7 min.", "r²SCAN single point with band energies (26 atoms, 252 k-points, bands at 103 k-points, spin-polarised): 1.8 min on 16 vCPUs (Intel Xeon).", "r²SCAN single point with density of states (26 atoms, 72 k-points, 576-point k-mesh for the density of states, spin-polarised): 82 s on 16 vCPUs (Intel Xeon).", "r²SCAN+SOC single point with density of states (26 atoms, 72 k-points, 576-point k-mesh for the density of states): 4.8 min on 16 vCPUs (Intel Xeon).", "Together these used 5.1 vCPU-hours."]}}